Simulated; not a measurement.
{"material": "Ca(111) on HfO₂(101) (tetragonal zirconia structure)", "family": "metal films on ceramics with which they would react", "design": {"metal": "Ca(111)", "substrate": "t-HfO2(101)"}, "interface": "Ca(111) on HfO₂(101) (tetragonal zirconia structure)", "metal_structure": "fcc", "model": "A clean film on a clean face, at 0 K. It is strained to a common cell with at least six of its atoms to a layer, and never to a smaller one or a multiple of that, even where the two lattices match, so it usually meets the face at many different sites. The work of adhesion is the work to part them, or twice the metal's surface energy if that is less. The contact angle follows from it by the Young–Dupré equation.", "method": "r²SCAN+rVV10 with PAW at 450 eV, in the DFT code. The learned potential PET-MAD searched for the face's reconstruction and the film's placing, and DFT relaxed the lowest that it found, with the ceramic's lower half held and the film's outer layers rigid. There is no dipole correction. Each material's crystal and surface energy, and an insulator's band edges, were calculated once beforehand, and aren't among this design's timed runs.", "check_against_measurements": {"summary": "This method failed its check. On 45 pairs that would react, changes in the work of adhesion were 1.3 J/m² from those of liquid drops, mostly read at second hand, where 0.45 was allowed and predicting none gives 0.94. Under half of the large changes had the right sign. The drops' works were divided by 0.78, for temperature. A real drop lies on the products of its reaction, while this film lies on the unreacted crystal. The angle was not scored, and the height and any barrier are unchecked.", "properties": {}}, "caution": "Some of these results are doubtful; see the notes after them.", "work_of_adhesion_J_per_m2": 1.07, "work_to_part_J_per_m2": 1.07, "work_to_part_before_sides_relax_J_per_m2": 1.7, "work_to_part_by_PET_MAD_J_per_m2": 0.97, "given_back_as_sides_relax_J_per_m2": {"film": 0.24, "ceramic": 0.38}, "contact_angle_degrees": 25, "metal_surface_energy_J_per_m2": 0.56, "ceramic_surface_energy_mean_of_both_faces_J_per_m2": 1.57, "first_layer_above_highest_ceramic_atom_angstrom": 2.05, "first_layer_to_nearest_ceramic_atom": {"Ca–O": {"least_angstrom": 2.2, "mean_angstrom": 2.28, "film_atoms": 10, "film_atoms_near_the_least": 10, "near_means_within_angstrom": 0.35}, "Ca–Hf": {"least_angstrom": 3.27, "mean_angstrom": 3.5, "film_atoms": 10, "film_atoms_near_the_least": 9, "near_means_within_angstrom": 0.35}}, "in_the_top_angstrom_of_a_cell_of_the_bare_face": "2 O and 2 Hf", "area_angstrom2": 134.6, "film_principal_strains": [0.0503, -0.0387], "angle_as_laid_between_film_shortest_in_plane_bond_and_face_shortest_repeat_degrees": 27.9, "k_mesh": [4, 2, 1], "electron_barrier_with_HSE06_edges_eV": 1.22, "ceramic_HSE06_gap_on_its_mesh_eV": 6.36, "barrier_range_over_the_middle_atoms_eV": 1.03, "barrier_definition": "The bulk's HSE06 conduction edge, lined up on the electrostatic potential at the slab's middle atoms, less the slab's r²SCAN+rVV10 Fermi level. The range is the span of those atoms' line-ups. That span is between single sites of a thin, relaxed slab, and isn't the mean's error. In 173 test designs the innermost atoms alone moved the mean by at most about 0.25 eV.", "bulk_HSE06_and_r2SCAN_edges_seconds_on_16_CPUs": 11, "structure_relaxed_by_PET_MAD": {"cell_angstrom": [[0.0, 7.137, 0.0], [-18.856, 0.0, 0.0], [0.0, 0.0, 30.478]], "elements": ["O", "O", "O", "O", "O", "O", "O", "O", "O", "O", "O", "O", "Hf", "Hf", "Hf", "Hf", "Hf", "Hf", "Hf", "Hf", "Hf", "Hf", "Hf", "Hf", "O", "O", "O", "O", "O", "O", "O", "O", "O", "O", "O", "O", "O", "O", "O", "O", "O", "O", "O", "O", "O", "O", "O", "O", "Hf", "Hf", "Hf", "Hf", "Hf", "Hf", "Hf", "Hf", "Hf", "Hf", "Hf", "Hf", "O", "O", "O", "O", "O", "O", "O", "O", "O", "O", "O", "O", "O", "O", "O", "O", "O", "O", "O", "O", "O", "O", "O", "O", "Hf", "Hf", "Hf", "Hf", "Hf", "Hf", "Hf", "Hf", "Hf", "Hf", "Hf", "Hf", "O", "O", "O", "O", "O", "O", "O", "O", "O", "O", "O", "O", "Ca", "Ca", "Ca", "Ca", "Ca", "Ca", "Ca", "Ca", "Ca", "Ca", "Ca", "Ca", "Ca", "Ca", "Ca", "Ca", "Ca", "Ca", "Ca", "Ca", "Ca", "Ca", "Ca", "Ca", "Ca", "Ca", "Ca", "Ca", "Ca", "Ca", "Ca", "Ca", "Ca", "Ca", "Ca", "Ca", "Ca", "Ca", "Ca", "Ca"], "positions_angstrom": [[-1.037, 1.598, 5.5], [-7.322, 1.598, 5.5], [-13.607, 1.598, 5.5], [-1.037, 5.166, 5.5], [-7.322, 5.166, 5.5], [-13.607, 5.166, 5.5], [-4.501, 7.093, 5.749], [-10.786, 7.093, 5.749], [-17.072, 7.093, 5.749], [-4.501, 3.524, 5.749], [-10.786, 3.524, 5.749], [-17.072, 3.524, 5.749], [-2.248, 0.063, 6.448], [-8.534, 0.063, 6.448], [-14.819, 0.063, 6.448], [-2.248, 3.631, 6.448], [-8.534, 3.631, 6.448], [-14.819, 3.631, 6.448], [-5.469, 1.719, 6.359], [-11.754, 1.719, 6.359], [-18.04, 1.719, 6.359], [-5.469, 5.288, 6.359], [-11.754, 5.288, 6.359], [-18.04, 5.288, 6.359], [-3.081, 1.79, 7.045], [-9.366, 1.79, 7.045], [-15.652, 1.79, 7.045], [-3.081, 5.359, 7.045], [-9.366, 5.359, 7.045], [-15.652, 5.359, 7.045], [-0.379, 7.013, 7.266], [-6.664, 7.013, 7.266], [-12.95, 7.013, 7.266], [-0.379, 3.444, 7.266], [-6.664, 3.444, 7.266], [-12.95, 3.444, 7.266], [-5.237, 1.667, 8.417], [-11.522, 1.667, 8.417], [-17.807, 1.667, 8.417], [-5.237, 5.236, 8.417], [-11.522, 5.236, 8.417], [-17.807, 5.236, 8.417], [-2.503, 0.0, 8.719], [-8.788, 0.0, 8.719], [-15.073, 0.0, 8.719], [-2.503, 3.569, 8.719], [-8.788, 3.569, 8.719], [-15.073, 3.569, 8.719], [-0.207, 0.0, 9.303], [-6.492, 0.0, 9.303], [-12.778, 0.0, 9.303], [-0.207, 3.569, 9.303], [-6.492, 3.569, 9.303], [-12.778, 3.569, 9.303], [-3.35, 1.784, 9.303], [-9.635, 1.784, 9.303], [-15.92, 1.784, 9.303], [-3.35, 5.353, 9.303], [-9.635, 5.353, 9.303], [-15.92, 5.353, 9.303], [-1.063, 1.766, 10.06], [-7.334, 1.767, 10.032], [-13.633, 1.776, 9.932], [-0.98, 5.343, 10.073], [-7.344, 5.337, 10.021], [-13.654, 5.347, 9.992], [-4.634, 6.995, 10.221], [-10.899, 7.045, 10.189], [-17.214, 7.031, 10.225], [-4.625, 3.506, 10.212], [-10.88, 3.501, 10.17], [-17.209, 3.4, 10.224], [-3.273, 1.705, 11.373], [-9.549, 1.727, 11.422], [-15.7, 1.587, 11.399], [-3.147, 5.254, 11.45], [-9.543, 5.31, 11.43], [-15.804, 5.228, 11.37], [-0.278, 0.038, 11.978], [-6.706, -0.028, 11.862], [-12.982, 0.017, 11.679], [-0.327, 3.492, 11.952], [-6.695, 3.547, 11.85], [-12.952, 3.53, 11.63], [-4.454, 7.095, 12.264], [-10.78, 7.099, 12.223], [-16.929, 7.106, 12.272], [-4.44, 3.547, 12.257], [-10.751, 3.576, 12.198], [-16.981, 3.533, 12.247], [-1.458, 1.753, 12.24], [-7.679, 1.76, 12.308], [-13.842, 1.819, 12.225], [-1.278, 5.356, 12.354], [-7.681, 5.325, 12.316], [-13.881, 5.336, 12.119], [-5.193, 1.752, 13.103], [-11.632, 1.815, 13.112], [-17.349, 1.761, 13.298], [-5.168, 5.32, 13.127], [-11.701, 5.324, 12.956], [-17.686, 5.303, 13.159], [-2.549, 7.154, 13.207], [-8.981, 7.087, 13.244], [-15.034, 6.74, 13.323], [-2.581, 3.349, 13.268], [-8.952, 3.524, 13.225], [-15.036, 3.482, 13.205], [-15.877, 9.457, 15.094], [-14.265, 6.239, 15.396], [-20.956, 10.606, 15.468], [-17.892, 5.524, 15.4], [-24.31, 8.975, 15.336], [-21.096, 6.982, 15.435], [-27.568, 10.615, 15.433], [-24.489, 5.411, 15.346], [-30.971, 9.255, 15.368], [-27.695, 7.047, 15.461], [-15.877, 4.861, 18.569], [-14.132, 8.459, 18.53], [-19.687, 4.984, 18.677], [-18.025, 8.545, 18.218], [-23.359, 4.815, 18.622], [-21.755, 8.488, 18.673], [-27.107, 4.949, 18.714], [-25.481, 8.407, 18.627], [-30.801, 4.992, 18.242], [-29.168, 8.575, 18.648], [-15.942, 7.085, 21.775], [-14.057, 3.516, 21.775], [-19.713, 7.085, 21.775], [-17.828, 3.516, 21.775], [-23.485, 7.085, 21.775], [-21.599, 3.516, 21.775], [-27.256, 7.085, 21.775], [-25.37, 3.516, 21.775], [-31.027, 7.085, 21.775], [-29.141, 3.516, 21.775], [-15.942, 9.464, 24.978], [-14.057, 5.895, 24.978], [-19.713, 9.464, 24.978], [-17.828, 5.895, 24.978], [-23.484, 9.464, 24.978], [-21.599, 5.895, 24.978], [-27.256, 9.464, 24.978], [-25.37, 5.895, 24.978], [-31.027, 9.464, 24.978], [-29.141, 5.895, 24.978]]}, "structure_relaxed_by_DFT": {"cell_angstrom": [[0.0, 7.137, 0.0], [-18.856, 0.0, 0.0], [0.0, 0.0, 30.478]], "elements": ["O", "O", "O", "O", "O", "O", "O", "O", "O", "O", "O", "O", "Hf", "Hf", "Hf", "Hf", "Hf", "Hf", "Hf", "Hf", "Hf", "Hf", "Hf", "Hf", "O", "O", "O", "O", "O", "O", "O", "O", "O", "O", "O", "O", "O", "O", "O", "O", "O", "O", "O", "O", "O", "O", "O", "O", "Hf", "Hf", "Hf", "Hf", "Hf", "Hf", "Hf", "Hf", "Hf", "Hf", "Hf", "Hf", "O", "O", "O", "O", "O", "O", "O", "O", "O", "O", "O", "O", "O", "O", "O", "O", "O", "O", "O", "O", "O", "O", "O", "O", "Hf", "Hf", "Hf", "Hf", "Hf", "Hf", "Hf", "Hf", "Hf", "Hf", "Hf", "Hf", "O", "O", "O", "O", "O", "O", "O", "O", "O", "O", "O", "O", "Ca", "Ca", "Ca", "Ca", "Ca", "Ca", "Ca", "Ca", "Ca", "Ca", "Ca", "Ca", "Ca", "Ca", "Ca", "Ca", "Ca", "Ca", "Ca", "Ca", "Ca", "Ca", "Ca", "Ca", "Ca", "Ca", "Ca", "Ca", "Ca", "Ca", "Ca", "Ca", "Ca", "Ca", "Ca", "Ca", "Ca", "Ca", "Ca", "Ca"], "positions_angstrom": [[-1.037, 1.598, 5.5], [-7.322, 1.598, 5.5], [-13.607, 1.598, 5.5], [-1.037, 5.166, 5.5], [-7.322, 5.166, 5.5], [-13.607, 5.166, 5.5], [-4.501, 7.093, 5.749], [-10.786, 7.093, 5.749], [-17.072, 7.093, 5.749], [-4.501, 3.524, 5.749], [-10.786, 3.524, 5.749], [-17.072, 3.524, 5.749], [-2.248, 0.063, 6.448], [-8.534, 0.063, 6.448], [-14.819, 0.063, 6.448], [-2.248, 3.631, 6.448], [-8.534, 3.631, 6.448], [-14.819, 3.631, 6.448], [-5.469, 1.719, 6.359], [-11.754, 1.719, 6.359], [-18.04, 1.719, 6.359], [-5.469, 5.288, 6.359], [-11.754, 5.288, 6.359], [-18.04, 5.288, 6.359], [-3.081, 1.79, 7.045], [-9.366, 1.79, 7.045], [-15.652, 1.79, 7.045], [-3.081, 5.359, 7.045], [-9.366, 5.359, 7.045], [-15.652, 5.359, 7.045], [-0.379, 7.013, 7.266], [-6.664, 7.013, 7.266], [-12.95, 7.013, 7.266], [-0.379, 3.444, 7.266], [-6.664, 3.444, 7.266], [-12.95, 3.444, 7.266], [-5.237, 1.667, 8.417], [-11.522, 1.667, 8.417], [-17.807, 1.667, 8.417], [-5.237, 5.236, 8.417], [-11.522, 5.236, 8.417], [-17.807, 5.236, 8.417], [-2.503, 0.0, 8.719], [-8.788, 0.0, 8.719], [-15.073, 0.0, 8.719], [-2.503, 3.569, 8.719], [-8.788, 3.569, 8.719], [-15.073, 3.569, 8.719], [-0.207, 0.0, 9.303], [-6.492, 0.0, 9.303], [-12.778, 0.0, 9.303], [-0.207, 3.569, 9.303], [-6.492, 3.569, 9.303], [-12.778, 3.569, 9.303], [-3.35, 1.784, 9.303], [-9.635, 1.784, 9.303], [-15.92, 1.784, 9.303], [-3.35, 5.353, 9.303], [-9.635, 5.353, 9.303], [-15.92, 5.353, 9.303], [-1.076, 1.78, 9.953], [-7.352, 1.772, 9.873], [-13.661, 1.774, 9.686], [-1.036, 5.346, 9.893], [-7.365, 5.345, 9.853], [-13.643, 5.339, 9.975], [-4.634, 7.0, 10.21], [-10.905, 7.046, 10.179], [-17.207, 7.065, 10.193], [-4.628, 3.501, 10.191], [-10.901, 3.475, 10.156], [-17.209, 3.412, 10.214], [-3.242, 1.704, 11.349], [-9.503, 1.707, 11.407], [-15.629, 1.582, 11.359], [-3.12, 5.224, 11.417], [-9.512, 5.255, 11.383], [-15.805, 5.266, 11.323], [-0.351, 0.063, 11.838], [-6.804, -0.017, 11.794], [-13.054, 0.056, 11.638], [-0.42, 3.55, 11.874], [-6.786, 3.575, 11.771], [-13.052, 3.451, 11.614], [-4.473, 7.11, 12.238], [-10.811, 7.115, 12.213], [-16.906, 7.175, 12.234], [-4.433, 3.57, 12.226], [-10.759, 3.56, 12.175], [-17.012, 3.605, 12.234], [-1.462, 1.796, 12.323], [-7.653, 1.815, 12.42], [-13.877, 1.774, 12.451], [-1.259, 5.443, 12.442], [-7.713, 5.361, 12.434], [-13.89, 5.307, 12.128], [-5.268, 1.767, 12.992], [-11.623, 1.799, 13.071], [-17.382, 1.809, 13.187], [-5.213, 5.332, 13.048], [-11.747, 5.31, 12.807], [-17.771, 5.377, 13.051], [-2.625, 7.114, 13.166], [-9.09, 6.97, 13.255], [-15.094, 6.775, 13.264], [-2.701, 3.301, 13.288], [-9.032, 3.498, 13.244], [-15.157, 3.586, 13.175], [-15.933, 9.638, 15.116], [-14.295, 6.484, 15.361], [-20.836, 10.608, 15.404], [-17.968, 5.732, 15.318], [-24.341, 8.987, 15.259], [-21.145, 7.002, 15.388], [-27.518, 10.604, 15.423], [-24.523, 5.427, 15.282], [-31.013, 9.401, 15.35], [-27.736, 7.044, 15.443], [-15.92, 4.947, 18.501], [-14.165, 8.564, 18.57], [-19.706, 5.001, 18.693], [-18.001, 8.552, 18.23], [-23.397, 4.881, 18.561], [-21.764, 8.526, 18.651], [-27.141, 4.972, 18.721], [-25.493, 8.471, 18.616], [-30.888, 5.046, 18.262], [-29.2, 8.596, 18.621], [-15.955, 7.131, 21.751], [-14.069, 3.562, 21.751], [-19.726, 7.131, 21.751], [-17.84, 3.562, 21.751], [-23.497, 7.131, 21.751], [-21.612, 3.562, 21.751], [-27.268, 7.131, 21.751], [-25.383, 3.562, 21.751], [-31.04, 7.131, 21.751], [-29.154, 3.562, 21.751], [-15.955, 9.51, 24.954], [-14.069, 5.941, 24.954], [-19.726, 9.51, 24.954], [-17.84, 5.941, 24.954], [-23.497, 9.51, 24.954], [-21.612, 5.941, 24.954], [-27.268, 9.51, 24.954], [-25.383, 5.941, 24.954], [-31.04, 9.51, 24.954], [-29.154, 5.941, 24.954]]}, "notes_on_the_results": {"warnings": ["The first layer's atoms have moved sideways against one another by 1.0 Å in rms, so that layer has turned or rearranged under the rest of the film, and the results are for that structure. In PET-MAD this placing takes 0.97 J/m² to part, against a median of 0.96 for all 16.", "By PET-MAD's energies of known phases, these two would react, by 0.29 eV an atom. This is their contact before any new phase has grown."]}, "run_times": ["search of a film's placings with PET-MAD (148 atoms): 462 s on 16 vCPUs (AMD EPYC).", "r²SCAN+rVV10 relaxation of a slab, 5 runs (40 to 148 atoms): 36 to 1,833 s each on 16 vCPUs (AMD EPYC).", "r²SCAN+rVV10 levels of a slab (148 atoms): 305 s on 16 vCPUs (Intel Xeon)."]}